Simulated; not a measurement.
{"series": "the reactions of one O vacancy (at O181, a vacancy of O) in a stack of amorphous Al₂O₃ on bixbyite In₂O₃(001), by the reagent", "what_changes": "the reagent", "about": "These values are gathered from the members' own records, and the series may have further members that aren't given here. A pair of members is compared in the methods that have both. The methods disagree on it if two put it in opposite orders, each by more than any stated margin, and it's otherwise too close to tell if one is within that margin. Signs are counted likewise. A percentage is null where the mean size is within the margin. Agreement between methods doesn't show that they're right.", "quantities": [{"quantity": "the barrier from the start, in eV", "methods_and_checks": [{"for": ["H that leaves", "a proton that strips its H"], "about": "Plane-wave PAW DFT, with waves that fade out about a cutoff of 510 eV and end at 561, the one k-point (¼, ¼, ¼) and 0.01 eV of Gaussian smearing. A learned potential proposed each route, and r²SCAN and HSE06 each relaxed its ends and its elastic band, unless a member's note says otherwise. The other hybrids are single points on HSE06's path, and the other functionals on r²SCAN's. Each member has its own lowest route, so the partner atoms can differ, as well as what the series changes. A route has a start and an end. Each is this route's own local minimum, with the reactants or the products side by side, and their lowest form can lie well under it. Against 10 measured activation energies of H₂'s reaction with dangling bonds and of the H's loss, with zero-point terms, HSE06 was 0.35 eV off on average (16% of their size). That missed our marks, but beat predicting no change between like cases. The others' mean misses were: HISS 0.36 eV (17%), r²SCAN 0.39 eV (18%). At the Si and Ge of a channel, its barriers counted from H₂ in the gas were on average 0.33 eV too low (21%), and its energies to free an H atom 0.48 eV too high (18%). Some of the measured barriers count from H₂ dissolved in the oxide, which could move that first error by 0.1 eV (6%) either way. Those are all in Si, SiGe, SiC or SiO₂, and no other material's, passivant's or step's energy was checked. On amorphous Al₂O₃ on bixbyite In₂O₃(001): The disorder of so small a cell leaves a built-in field of about 0.5 V/nm in the film, in HSE06, which shifts its levels with depth."}, {"for": ["H₂"], "about": "Plane-wave PAW DFT, with waves that fade out about a cutoff of 510 eV and end at 561, the one k-point (¼, ¼, ¼) and 0.01 eV of Gaussian smearing. A learned potential proposed each route, and r²SCAN and HSE06 each relaxed its ends and its elastic band, unless a member's note says otherwise. The other hybrids are single points on HSE06's path, and the other functionals on r²SCAN's. Each member has its own lowest route, so the partner atoms can differ, as well as what the series changes. A route has a start and an end. Each is this route's own local minimum, with the reactants or the products side by side, and their lowest form can lie well under it. A site alone was relaxed once from the clean stack's structure, with no search for lower forms. Against 10 measured activation energies of H₂'s reaction with dangling bonds and of the H's loss, with zero-point terms, HSE06 was 0.35 eV off on average (16% of their size). That missed our marks, but beat predicting no change between like cases. The others' mean misses were: HISS 0.36 eV (17%), r²SCAN 0.39 eV (18%). At the Si and Ge of a channel, its barriers counted from H₂ in the gas were on average 0.33 eV too low (21%), and its energies to free an H atom 0.48 eV too high (18%). Some of the measured barriers count from H₂ dissolved in the oxide, which could move that first error by 0.1 eV (6%) either way. Those are all in Si, SiGe, SiC or SiO₂, and no other material's, passivant's or step's energy was checked. On amorphous Al₂O₃ on bixbyite In₂O₃(001): The disorder of so small a cell leaves a built-in field of about 0.5 V/nm in the film, in HSE06, which shifts its levels with depth."}], "members": [{"member": "H that leaves", "note": "The step is H in the O vacancy → the vacancy + H on a nearby anion, in a cell of charge +1. In HSE06 and r²SCAN an atom over 5 Å away moves by over 0.4 Å between the ends, so the energies may include a change in the stack itself. In r²SCAN another route's end, with the products placed otherwise, lies 0.08 eV under this one's, so the barrier from there is that much higher. The two paths differ in whether Al133–O196 changes, so some of the functionals' spread may come from that.", "HSE06": 2.43, "HISS": 2.6, "r²SCAN": 2.56}, {"member": "H₂", "note": "The step is the O vacancy + H₂ → 2 H on its cations. The two paths differ in whether Al136–Al158 and Al133–O230 change, so some of the functionals' spread may come from that.", "HSE06": 0.8, "HISS": 0.78, "r²SCAN": 0.8, "r²SCAN+rVV10": 0.81, "RPBE": 0.99}, {"member": "a proton that strips its H", "note": "The step is H in the O vacancy + H on a nearby anion → the vacancy + H₂, in a cell of charge +2.", "HSE06": 0.68, "HISS": 0.74, "r²SCAN": 0.61}], "agreement": {"margin": 0.05, "all methods": {"on_each_member's_sign": {"agree": 3, "disagree": 0}, "on_each_pair's_order": {"agree": 2, "disagree": 0, "too_close_to_tell": 1}}, "HISS against HSE06": {"on_each_member's_sign": {"agree": 3, "disagree": 0}, "on_each_pair's_order": {"agree": 2, "disagree": 0, "too_close_to_tell": 1}, "mean_difference": 0.07, "mean_absolute_difference_as_percent_of_the_mean_size": 6.4, "mean_absolute_difference_in_changes_between_members_as_percent_of_their_mean_size": 10.9}, "r²SCAN against HSE06": {"on_each_member's_sign": {"agree": 3, "disagree": 0}, "on_each_pair's_order": {"agree": 3, "disagree": 0}, "mean_difference": 0.02, "mean_absolute_difference_as_percent_of_the_mean_size": 5.1, "mean_absolute_difference_in_changes_between_members_as_percent_of_their_mean_size": 11.4}}}, {"quantity": "the reverse barrier, in eV", "methods_and_checks": [{"for": ["H that leaves", "a proton that strips its H"], "about": "Plane-wave PAW DFT, with waves that fade out about a cutoff of 510 eV and end at 561, the one k-point (¼, ¼, ¼) and 0.01 eV of Gaussian smearing. A learned potential proposed each route, and r²SCAN and HSE06 each relaxed its ends and its elastic band, unless a member's note says otherwise. The other hybrids are single points on HSE06's path, and the other functionals on r²SCAN's. Each member has its own lowest route, so the partner atoms can differ, as well as what the series changes. A route has a start and an end. Each is this route's own local minimum, with the reactants or the products side by side, and their lowest form can lie well under it. Against 10 measured activation energies of H₂'s reaction with dangling bonds and of the H's loss, with zero-point terms, HSE06 was 0.35 eV off on average (16% of their size). That missed our marks, but beat predicting no change between like cases. The others' mean misses were: HISS 0.36 eV (17%), r²SCAN 0.39 eV (18%). At the Si and Ge of a channel, its barriers counted from H₂ in the gas were on average 0.33 eV too low (21%), and its energies to free an H atom 0.48 eV too high (18%). Some of the measured barriers count from H₂ dissolved in the oxide, which could move that first error by 0.1 eV (6%) either way. Those are all in Si, SiGe, SiC or SiO₂, and no other material's, passivant's or step's energy was checked. On amorphous Al₂O₃ on bixbyite In₂O₃(001): The disorder of so small a cell leaves a built-in field of about 0.5 V/nm in the film, in HSE06, which shifts its levels with depth."}, {"for": ["H₂"], "about": "Plane-wave PAW DFT, with waves that fade out about a cutoff of 510 eV and end at 561, the one k-point (¼, ¼, ¼) and 0.01 eV of Gaussian smearing. A learned potential proposed each route, and r²SCAN and HSE06 each relaxed its ends and its elastic band, unless a member's note says otherwise. The other hybrids are single points on HSE06's path, and the other functionals on r²SCAN's. Each member has its own lowest route, so the partner atoms can differ, as well as what the series changes. A route has a start and an end. Each is this route's own local minimum, with the reactants or the products side by side, and their lowest form can lie well under it. A site alone was relaxed once from the clean stack's structure, with no search for lower forms. Against 10 measured activation energies of H₂'s reaction with dangling bonds and of the H's loss, with zero-point terms, HSE06 was 0.35 eV off on average (16% of their size). That missed our marks, but beat predicting no change between like cases. The others' mean misses were: HISS 0.36 eV (17%), r²SCAN 0.39 eV (18%). At the Si and Ge of a channel, its barriers counted from H₂ in the gas were on average 0.33 eV too low (21%), and its energies to free an H atom 0.48 eV too high (18%). Some of the measured barriers count from H₂ dissolved in the oxide, which could move that first error by 0.1 eV (6%) either way. Those are all in Si, SiGe, SiC or SiO₂, and no other material's, passivant's or step's energy was checked. On amorphous Al₂O₃ on bixbyite In₂O₃(001): The disorder of so small a cell leaves a built-in field of about 0.5 V/nm in the film, in HSE06, which shifts its levels with depth."}], "members": [{"member": "H that leaves", "note": "The step is H in the O vacancy → the vacancy + H on a nearby anion, in a cell of charge +1. In HSE06 and r²SCAN an atom over 5 Å away moves by over 0.4 Å between the ends, so the energies may include a change in the stack itself. In r²SCAN another route's end, with the products placed otherwise, lies 0.08 eV under this one's, so the barrier from there is that much higher. The two paths differ in whether Al133–O196 changes, so some of the functionals' spread may come from that.", "HSE06": 0.23, "HISS": 0.19, "r²SCAN": 0.14}, {"member": "H₂", "note": "The step is the O vacancy + H₂ → 2 H on its cations. The two paths differ in whether Al136–Al158 and Al133–O230 change, so some of the functionals' spread may come from that.", "HSE06": 2.25, "HISS": 2.44, "r²SCAN": 2.32, "r²SCAN+rVV10": 2.3, "RPBE": 2.16}, {"member": "a proton that strips its H", "note": "The step is H in the O vacancy + H on a nearby anion → the vacancy + H₂, in a cell of charge +2.", "HISS": 0.4}]}, {"quantity": "the reaction energy, in eV", "methods_and_checks": [{"for": ["H that leaves", "a proton that strips its H"], "about": "Plane-wave PAW DFT, with waves that fade out about a cutoff of 510 eV and end at 561, the one k-point (¼, ¼, ¼) and 0.01 eV of Gaussian smearing. A learned potential proposed each route, and r²SCAN and HSE06 each relaxed its ends and its elastic band, unless a member's note says otherwise. The other hybrids are single points on HSE06's path, and the other functionals on r²SCAN's. Each member has its own lowest route, so the partner atoms can differ, as well as what the series changes. A route has a start and an end. Each is this route's own local minimum, with the reactants or the products side by side, and their lowest form can lie well under it. Against 10 measured activation energies of H₂'s reaction with dangling bonds and of the H's loss, with zero-point terms, HSE06 was 0.35 eV off on average (16% of their size). That missed our marks, but beat predicting no change between like cases. The others' mean misses were: HISS 0.36 eV (17%), r²SCAN 0.39 eV (18%). At the Si and Ge of a channel, its barriers counted from H₂ in the gas were on average 0.33 eV too low (21%), and its energies to free an H atom 0.48 eV too high (18%). Some of the measured barriers count from H₂ dissolved in the oxide, which could move that first error by 0.1 eV (6%) either way. Those are all in Si, SiGe, SiC or SiO₂, and no other material's, passivant's or step's energy was checked. On amorphous Al₂O₃ on bixbyite In₂O₃(001): The disorder of so small a cell leaves a built-in field of about 0.5 V/nm in the film, in HSE06, which shifts its levels with depth."}, {"for": ["H₂"], "about": "Plane-wave PAW DFT, with waves that fade out about a cutoff of 510 eV and end at 561, the one k-point (¼, ¼, ¼) and 0.01 eV of Gaussian smearing. A learned potential proposed each route, and r²SCAN and HSE06 each relaxed its ends and its elastic band, unless a member's note says otherwise. The other hybrids are single points on HSE06's path, and the other functionals on r²SCAN's. Each member has its own lowest route, so the partner atoms can differ, as well as what the series changes. A route has a start and an end. Each is this route's own local minimum, with the reactants or the products side by side, and their lowest form can lie well under it. A site alone was relaxed once from the clean stack's structure, with no search for lower forms. Against 10 measured activation energies of H₂'s reaction with dangling bonds and of the H's loss, with zero-point terms, HSE06 was 0.35 eV off on average (16% of their size). That missed our marks, but beat predicting no change between like cases. The others' mean misses were: HISS 0.36 eV (17%), r²SCAN 0.39 eV (18%). At the Si and Ge of a channel, its barriers counted from H₂ in the gas were on average 0.33 eV too low (21%), and its energies to free an H atom 0.48 eV too high (18%). Some of the measured barriers count from H₂ dissolved in the oxide, which could move that first error by 0.1 eV (6%) either way. Those are all in Si, SiGe, SiC or SiO₂, and no other material's, passivant's or step's energy was checked. On amorphous Al₂O₃ on bixbyite In₂O₃(001): The disorder of so small a cell leaves a built-in field of about 0.5 V/nm in the film, in HSE06, which shifts its levels with depth."}], "members": [{"member": "H that leaves", "note": "The step is H in the O vacancy → the vacancy + H on a nearby anion, in a cell of charge +1. In HSE06 and r²SCAN an atom over 5 Å away moves by over 0.4 Å between the ends, so the energies may include a change in the stack itself. In r²SCAN another route's end, with the products placed otherwise, lies 0.08 eV under this one's, so the barrier from there is that much higher. The two paths differ in whether Al133–O196 changes, so some of the functionals' spread may come from that.", "HSE06": 2.2, "HISS": 2.41, "r²SCAN": 2.42}, {"member": "H₂", "note": "The step is the O vacancy + H₂ → 2 H on its cations. The two paths differ in whether Al136–Al158 and Al133–O230 change, so some of the functionals' spread may come from that.", "HSE06": -1.45, "HISS": -1.66, "r²SCAN": -1.52, "r²SCAN+rVV10": -1.49, "RPBE": -1.17}, {"member": "a proton that strips its H", "note": "The step is H in the O vacancy + H on a nearby anion → the vacancy + H₂, in a cell of charge +2.", "HSE06": 0.37, "HISS": 0.34}]}]}